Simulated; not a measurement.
{"formula": "Gd3MoO7", "space_group": "P2_12_12_1", "property": "phonon spectrum", "method": {"name": "harmonic phonons by finite displacements in r²SCAN+U", "program": "The DFT code for the forces and phonopy 4.13 for the interpolation, with our own scripts for the force constants and sums", "known_error": "In our tests of r²SCAN on magnetic insulators, mostly with a U, the highest optical frequency at Γ, without any longitudinal shift, was typically 1% from the measured one and at worst 35% (17 crystals), and the entropy, which lacks the spins' part, up to 22% too low (4)."}, "notes": ["The force constants are from frozen waves at 8 distinct wavevectors, on a superlattice that is at least 14 Å across.", "The LO–TO splitting is from Born charges and ε∞ found by perturbation theory with PBEsol+U, on the crystal as relaxed in PBEsol+U, with a U of 4.38 eV on Mo, so the longitudinal modes and the highest frequency are less sure than the rest.", "The optical frequencies at Γ are without the shift of the longitudinal modes.", "The sums over the modes are given whether or not the crystal survives to each temperature, and leave out anharmonicity, thermal expansion and the spins' part.", "An instability between the calculated wavevectors could be missed, as could a weak one to a uniform strain.", "The Debye temperature is that of a Debye spectrum with the same mean frequency, and can lie far from the usual one, which rests on the sound waves.", "The dispersion's lines are in the reciprocal axes of the conventional cell, and run from Γ up to the wave that doubles the primitive cell. A point with * is interpolated, which is least sure for the lowest branches, and can make a real mode imaginary. At ζ = 0 the longitudinal modes have their shift for that direction. Only the lowest and the highest modes are listed, and … stands for the rest.", "Wavevectors q are in the reciprocal axes of the conventional cell.", "The remaining notes are on the crystal's structure and ground state.", "The gap in r²SCAN+U may be too narrow, but a U on Mo or W can also open a gap in a crystal that is really a metal.", "r²SCAN+U can choose the wrong magnetic order, or give one to a crystal that really has none."], "structure": {"cell": {"a": 7.489, "b": 7.473, "c": 10.569}, "sites": [["Gd", "4a", 0.038, 0.0134, 0.2443], ["Gd", "4a", 0.1987, 0.2535, 0.5173], ["Gd", "4a", 0.217, 0.2444, 0.9673], ["Mo", "4a", 0.004, 0.5, 0.7495], ["O", "4a", 0.0006, 0.7674, 0.3826], ["O", "4a", 0.038, 0.7483, 0.116], ["O", "4a", 0.0892, 0.2539, 0.7432], ["O", "4a", 0.1244, 0.5535, 0.6023], ["O", "4a", 0.1799, 0.9626, 0.6246], ["O", "4a", 0.1977, 0.5323, 0.8724], ["O", "4a", 0.2169, 0.961, 0.8725]], "relaxed_in": "r²SCAN+U (U = 2.7 eV on Mo)", "starting_structure": "a calculated one from the Materials Project"}, "values": {"has_imaginary_modes": false, "highest_frequency_cm-1": 838, "optical_frequencies_at_gamma_cm-1": [54, 73, 77, 79, 83, 85, 88, 90, 91, 92, 93, 94, 97, 100, 101, 101, 106, 116, 116, 119, 120, 130, 132, 132, 134, 134, 138, 141, 147, 147, 155, 158, 161, 162, 167, 167, 168, 169, 174, 183, 188, 195, 196, 199, 204, 222, 225, 229, 233, 235, 237, 239, 248, 254, 264, 264, 265, 271, 277, 281, 282, 283, 287, 288, 290, 301, 301, 304, 311, 316, 319, 320, 331, 334, 335, 345, 346, 347, 358, 360, 361, 364, 373, 382, 383, 384, 386, 389, 392, 395, 402, 407, 416, 426, 427, 437, 440, 445, 453, 456, 456, 463, 468, 476, 477, 490, 510, 510, 534, 535, 538, 545, 546, 550, 568, 573, 588, 599, 632, 633, 635, 636, 657, 702, 744, 765, 772, 833, 836], "highest_longitudinal_frequency_at_gamma_cm-1": 838, "frequencies_at_zone_boundary_cm-1": {"q = (0, 0, 1/2)": [45, 45, 54, 54, 68, 68, 85, 85, 87, 87, 91, 91, 92, 92, 96, 96, 104, 104, 110, 110, 112, 112, 120, 120, 127, 127, 130, 130, 136, 136, 142, 142, 145, 145, 151, 151, 156, 156, 167, 167, 174, 174, 197, 197, 208, 208, 211, 211, 218, 218, 230, 230, 234, 234, 245, 245, 253, 253, 265, 265, 276, 276, 289, 289, 294, 294, 300, 300, 304, 304, 314, 314, 320, 320, 328, 328, 334, 334, 343, 343, 347, 347, 360, 360, 373, 373, 380, 380, 389, 389, 397, 397, 409, 409, 416, 416, 431, 431, 438, 438, 447, 447, 461, 461, 474, 474, 485, 485, 504, 504, 522, 522, 537, 537, 543, 543, 558, 558, 592, 592, 632, 632, 635, 635, 656, 656, 748, 748, 769, 769, 836, 836], "q = (1/2, 0, 0)": [53, 53, 58, 58, 62, 62, 72, 72, 79, 79, 90, 90, 98, 98, 101, 101, 106, 106, 109, 109, 116, 116, 119, 119, 129, 129, 130, 130, 137, 137, 144, 144, 146, 146, 158, 158, 160, 160, 175, 175, 183, 183, 192, 192, 199, 199, 202, 202, 213, 213, 228, 228, 243, 243, 247, 247, 262, 262, 265, 265, 269, 269, 280, 280, 283, 283, 292, 292, 302, 302, 310, 310, 324, 324, 327, 327, 343, 343, 345, 345, 349, 349, 362, 362, 370, 370, 384, 384, 390, 390, 397, 397, 407, 407, 414, 414, 422, 422, 440, 440, 450, 450, 458, 458, 462, 462, 487, 487, 514, 514, 526, 526, 542, 542, 546, 546, 570, 570, 595, 595, 630, 630, 635, 635, 665, 665, 723, 723, 770, 770, 835, 835], "q = (1/2, 1/2, 0)": [54, 54, 64, 64, 75, 75, 77, 77, 93, 93, 94, 94, 95, 95, 98, 98, 102, 102, 107, 107, 110, 110, 120, 120, 128, 128, 131, 131, 139, 139, 146, 146, 158, 158, 165, 165, 176, 176, 178, 178, 180, 180, 190, 190, 197, 197, 200, 200, 209, 209, 213, 213, 232, 232, 239, 239, 259, 259, 266, 266, 285, 285, 286, 286, 296, 296, 297, 297, 307, 307, 308, 308, 320, 320, 332, 332, 339, 339, 343, 343, 354, 354, 362, 362, 378, 378, 385, 385, 392, 392, 397, 397, 407, 407, 410, 410, 422, 422, 433, 433, 451, 451, 459, 459, 464, 464, 478, 478, 514, 514, 523, 523, 528, 528, 550, 550, 589, 589, 606, 606, 616, 616, 634, 634, 694, 694, 701, 701, 810, 810, 813, 813], "q = (1/2, 0, 1/2)": [56, 56, 62, 62, 68, 68, 69, 69, 77, 77, 82, 82, 92, 92, 105, 105, 107, 107, 113, 113, 114, 114, 115, 115, 128, 128, 133, 133, 143, 143, 145, 145, 150, 150, 153, 153, 166, 166, 168, 168, 180, 180, 192, 192, 197, 197, 207, 207, 214, 214, 226, 226, 238, 238, 251, 251, 261, 261, 266, 266, 266, 266, 283, 283, 284, 284, 296, 296, 304, 304, 316, 316, 319, 319, 336, 336, 338, 338, 344, 344, 352, 352, 358, 358, 371, 371, 376, 376, 386, 386, 398, 398, 410, 410, 414, 414, 426, 426, 440, 440, 452, 452, 460, 460, 465, 465, 488, 488, 503, 503, 528, 528, 535, 535, 546, 546, 578, 578, 589, 589, 632, 632, 637, 637, 648, 648, 734, 734, 769, 769, 835, 835], "q = (0, 1/2, 0)": [56, 56, 69, 69, 74, 74, 80, 80, 84, 84, 92, 92, 98, 98, 99, 99, 105, 105, 109, 109, 114, 114, 116, 116, 127, 127, 130, 130, 139, 139, 146, 146, 147, 147, 153, 153, 161, 161, 169, 169, 192, 192, 197, 197, 199, 199, 207, 207, 212, 212, 215, 215, 239, 239, 244, 244, 254, 254, 257, 257, 284, 284, 288, 288, 291, 291, 295, 295, 303, 303, 313, 313, 328, 328, 333, 333, 338, 338, 352, 352, 359, 359, 366, 366, 368, 368, 378, 378, 392, 392, 399, 399, 411, 411, 419, 419, 421, 421, 434, 434, 446, 446, 450, 450, 460, 460, 488, 488, 508, 508, 518, 518, 531, 531, 545, 545, 571, 571, 603, 603, 618, 618, 632, 632, 689, 689, 713, 713, 810, 810, 816, 816], "q = (0, 1/2, 1/2)": [56, 56, 61, 61, 75, 75, 75, 75, 84, 84, 89, 89, 100, 100, 102, 102, 105, 105, 112, 112, 120, 120, 120, 120, 127, 127, 133, 133, 139, 139, 141, 141, 150, 150, 153, 153, 157, 157, 171, 171, 193, 193, 194, 194, 203, 203, 206, 206, 207, 207, 217, 217, 240, 240, 248, 248, 259, 259, 260, 260, 275, 275, 286, 286, 292, 292, 299, 299, 304, 304, 321, 321, 323, 323, 327, 327, 339, 339, 340, 340, 360, 360, 367, 367, 368, 368, 380, 380, 397, 397, 401, 401, 408, 408, 415, 415, 424, 424, 431, 431, 449, 449, 451, 451, 472, 472, 476, 476, 513, 513, 522, 522, 528, 528, 532, 532, 579, 579, 606, 606, 620, 620, 629, 629, 690, 690, 713, 713, 809, 809, 816, 816], "q = (1/2, 1/2, 1/2)": [58, 58, 58, 58, 81, 81, 81, 81, 89, 89, 89, 89, 98, 98, 98, 98, 106, 106, 106, 106, 118, 118, 118, 118, 128, 128, 128, 128, 143, 143, 143, 143, 159, 159, 159, 159, 176, 176, 176, 176, 189, 189, 189, 189, 199, 199, 199, 199, 211, 211, 211, 211, 237, 237, 237, 237, 265, 265, 265, 265, 283, 283, 283, 283, 296, 296, 296, 296, 312, 312, 312, 312, 324, 324, 324, 324, 341, 341, 341, 341, 356, 356, 356, 356, 379, 379, 379, 379, 396, 396, 396, 396, 407, 407, 407, 407, 427, 427, 427, 427, 456, 456, 456, 456, 471, 471, 471, 471, 520, 520, 520, 520, 534, 534, 534, 534, 594, 594, 594, 594, 629, 629, 629, 629, 698, 698, 698, 698, 811, 811, 811, 811]}, "dispersion_cm-1": {"(ζ, 0, 0)": {"ζ = 0": [0, 0, 0, 54, 73, 77, 79, 84, 85, 88, 90, 91, 92, 93, 94, 97, 100, "…", 750, 765, 772, 835, 836], "ζ = 1/4*": [31, 34, 41, 63, 70, 72, 74, 77, 80, 83, 87, 92, 95, 95, 98, "…", 740, 768, 771, 835, 836], "ζ = 1/2": [53, 53, 58, 58, 62, 62, 72, 72, 79, 79, 89, 89, 98, 98, 101, 101, 106, 106, 109, 109, 116, 116, 119, 119, 129, 129, 130, 130, 137, 137, "…", 635, 635, 665, 665, 723, 723, 770, 770, 835, 835]}, "(0, ζ, 0)": {"ζ = 0": [0, 0, 0, 54, 73, 77, 79, 83, 85, 88, 90, 91, 92, 93, 94, 97, 100, "…", 744, 765, 774, 833, 836], "ζ = 1/4*": [31, 40, 58, 63, 68, 76, 83, 84, 84, 85, 89, 90, 94, 95, 96, "…", 733, 779, 786, 829, 834], "ζ = 1/2": [56, 56, 69, 69, 74, 74, 80, 80, 84, 84, 92, 92, 98, 98, 99, 99, 105, 105, 109, 109, 114, 114, 116, 116, 127, 127, 130, 130, 139, 139, "…", 632, 632, 689, 689, 713, 713, 810, 810, 816, 816]}, "(0, 0, ζ)": {"ζ = 0": [0, 0, 0, 54, 73, 77, 81, 83, 85, 88, 90, 91, 92, 93, 94, 97, 100, "…", 744, 765, 772, 833, 838], "ζ = 1/4*": [25, 28, 41, 59, 71, 72, 77, 84, 85, 88, 90, 92, 92, 94, 94, "…", 746, 766, 772, 834, 838], "ζ = 1/2": [45, 45, 54, 54, 68, 68, 85, 85, 87, 87, 91, 91, 92, 92, 96, 96, 104, 104, 110, 110, 112, 112, 120, 120, 127, 127, 130, 130, 136, 136, "…", 635, 635, 656, 656, 748, 748, 769, 769, 836, 836]}}, "density_of_states": {"bin_width_cm-1": 50, "percent_of_modes": [1, 10, 13, 10, 7, 9, 9, 9, 7, 5, 6, 2, 4, 2, 2, 1, 2]}, "mean_frequency_cm-1": 317, "mean_frequency_by_element_cm-1": {"Gd": 132, "Mo": 263, "O": 404}, "debye_temperature_of_the_mean_frequency_K": 608, "widest_gap_cm-1": 15, "branch_groups": [{"branches": 124, "range_cm-1": [0, 638], "kinetic_energy_percent": {"O": 62, "Gd": 29}}, {"branches": 4, "range_cm-1": [648, 750], "kinetic_energy_percent": {"O": 90}}, {"branches": 4, "range_cm-1": [765, 838], "kinetic_energy_percent": {"O": 97}}], "zero_point_energy_meV_per_atom": 59.0, "vibrational_free_energy_meV_per_atom": {"50 K": 59, "100 K": 57, "200 K": 46, "298 K": 26, "600 K": -70, "1000 K": -254}, "vibrational_entropy_J_per_K_mol_atoms": {"50 K": 1.8, "100 K": 6.2, "200 K": 15.1, "298 K": 22.4, "600 K": 37.8, "1000 K": 50.0}, "isochoric_heat_capacity_J_per_K_mol_atoms": {"50 K": 3.8, "100 K": 9.3, "200 K": 16.5, "298 K": 20.0, "600 K": 23.4, "1000 K": 24.4}, "isochoric_specific_heat_at_298_K_J_per_g_K": 0.324, "mean_on_site_force_constant_N_per_m": {"Gd": 206, "Mo": 523, "O": 181}, "rms_displacement_along_one_axis_at_298_K_Å": {"Gd": 0.07, "Mo": 0.059, "O": 0.088}, "rms_displacement_along_one_axis_at_0_K_Å": {"Gd": 0.032, "Mo": 0.031, "O": 0.058}, "rms_displacement_by_axis_at_298_K_Å": {"Gd": {"a": 0.076, "b": 0.067, "c": 0.066}, "Mo": {"a": 0.065, "b": 0.053, "c": 0.057}, "O": {"a": 0.098, "b": 0.08, "c": 0.085}}}, "ground_state": {"method": "r²SCAN+U", "program": "dft", "energy_above_hull_meV_per_atom": 3, "magnetic_order": "antiferromagnetic"}, "notes_on_the_results": {"notes": ["The zone's boundary is listed only where a wave doubles the cell. The softest mode there has 74% of its kinetic energy on Gd and 18% on O, and moves the atoms mostly along a. O moves furthest.", "The forces are those of its calculated antiferromagnetic order at 0 K."]}, "run_times": {"this_property": ["r²SCAN+U single point, 298 runs (spin-polarised): from 2.9 min (44 atoms, 64 k-points) to 20 min (88 atoms, 32 k-points) on 16 vCPUs, summing to 41 h.", "PBEsol+U single point, 3 runs (44 atoms, spin-polarised): from 32 s (3×3×3 k-mesh) to 1.9 min (72 k-points) on 16 vCPUs (AMD EPYC), summing to 3.1 min.", "PBEsol+U search for the lowest filling of the orbitals (44 atoms, 4 k-points, spin-polarised, light settings): 3.0 min on 16 vCPUs (AMD EPYC).", "PBEsol+U relaxation (44 atoms, 3×3×3 k-mesh, spin-polarised, 9 steps): 2.0 min on 16 vCPUs (AMD EPYC).", "PBEsol+U single point with band energies, 4 runs (44 atoms, 72 k-points, spin-polarised): from 92 s (bands at 10 k-points) to 3.6 min (bands at 57 k-points) on 16 vCPUs (AMD EPYC), summing to 9.9 min.", "PBEsol+U DFPT permittivity and Born charges with their ground state (44 atoms, 36 k-points, 96-point k-mesh for the field's response in a reduced basis, spin-polarised): 22 min on 32 vCPUs (AMD EPYC).", "phonopy, phonon spectrum and thermal properties from given force constants (44 atoms): 30 s on 4 vCPUs (Intel Xeon).", "phonopy, phonon density of states from given force constants (44 atoms): 7 s on 4 vCPUs (Intel Xeon).", "phonopy, phonon dispersion from given force constants (44 atoms): 4 s on 4 vCPUs (Intel Xeon).", "Together these used 671 vCPU-hours."]}}